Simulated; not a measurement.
{"formula": "Ag2Ti4O9", "space_group": "C2/m", "property": "point defect", "of": {"defect": "Co on Ti's site", "site": ["Ti", "4i", 0.3017, 0, 0.6086]}, "method": {"name": "HSE06 supercell at one k-point, with the atoms held where r²SCAN left them after a search in PBEsol, and corrected for its size", "program": "VASP 6.6.1, with our DFT code for the band gap and the permittivities, and pydefect 0.10.1 for the correction", "known_error": "Twelve levels of V to Ni in five semiconductors, none an oxide or halide, lay 0.2 eV too near the valence band on average and up to 0.75."}, "notes": ["VASP then ran HSE06 on six of the defect's structures and on the perfect cell, with the atoms held. Those are the states that were stable in r²SCAN or might become so, and the hybrid hasn't tested any other charge. The valence-band top is the perfect cell's highest level, moved by r²SCAN's step from its k-point to the true top, and the gap of 3.2 eV is HSE06's by our DFT code.", "The remaining notes are on the crystal's structure and ground state.", "r²SCAN puts Cu's and Ag's filled d levels too high, so such a compound's gap is typically 0.8 to 1.5 eV too narrow, and can close."], "caution": "Some of these results are doubtful; see the notes after them.", "structure": {"cell": {"a": 17.57, "b": 3.721, "c": 12.132, "beta": 110.14}, "sites": [["Ag", "4i", 0.0187, 0, 0.3801], ["Ag", "4i", 0.0597, 0, 0.1585], ["Ti", "4i", 0.2564, 0, 0.8363], ["Ti", "4i", 0.3017, 0, 0.6086], ["Ti", "4i", 0.3454, 0, 0.3821], ["Ti", "4i", 0.3853, 0, 0.1445], ["O", "4i", 0.1439, 0, 0.8436], ["O", "4i", 0.1873, 0, 0.6332], ["O", "4i", 0.229, 0, 0.4209], ["O", "4i", 0.2709, 0, 0.2057], ["O", "4i", 0.3188, 0, 0.9817], ["O", "4i", 0.3437, 0, 0.7665], ["O", "4i", 0.3881, 0, 0.5509], ["O", "4i", 0.4306, 0, 0.3354], ["O", "4i", 0.4813, 0, 0.1366]], "relaxed_in": "r²SCAN", "starting_structure": "a calculated one from the Materials Cloud three-dimensional crystals database, as copied in the data set Massive Atomic Diversity"}, "values": {"stable_charges": null, "transition_levels": null}, "ground_state": {"method": "r²SCAN", "program": "our DFT code", "energy_above_hull_meV_per_atom": 20, "magnetic_order": "none"}, "notes_on_the_results": {"notes": ["Charges from +1 to −3 were calculated, in a supercell of 90 atoms whose images lie 10.4 Å apart. There, at one mean-value k-point, away from Γ, VASP relaxed 25 defect structures with PBEsol, and then, with r²SCAN, the best at each charge that the defect held. A relaxation stops, often at its first step in the second functional, once it is predicted to gain under 4 meV more in the first or 8 meV in the second, and that gain is counted. One that runs out of steps may have up to 50 meV left. The size correction (after Kumagai and Oba) uses a static permittivity of 14 to 24 by axis. Of three sites it is on the one that is lowest at a charge of −1, by 0.07 and 0.93 eV in PBEsol. Its other charges were started only there, and on another site its levels may differ. Of the four sites that Ti has, only three were calculated.", "Its levels in HSE06 aren't settled, since not every run finished soundly.", "Counting from the valence-band top, the study from r²SCAN's energies, in the same gap, has (+1/0) at 0.47 eV; (0/−1) at 0.88 eV; (−1/−2) at 1.47 eV.", "These further numbers aren't settled. By HSE06's own states, at 0, −1 and −2, (0/−1) lies 0.53 eV above the valence-band top, and (−1/−2) lies 0.96 eV above the valence-band top."]}, "run_times": {"this_property": ["Our DFT code, r²SCAN single point (30 atoms, 36 k-points): 19 s on 4 vCPUs (Intel Xeon).", "Our DFT code, HSE06 single point with band energies (30 atoms, 36 k-points, bands at 2 k-points): 6.9 min on 16 vCPUs (Intel Xeon).", "Our DFT code, r²SCAN single point with band energies (30 atoms, 60 k-points, bands at 4 k-points): 11 s on 16 vCPUs (Intel Xeon).", "Our DFT code, r²SCAN DFPT Γ-point phonons, permittivity and Born charges with their ground state (30 atoms, 60 k-points, 80-point k-mesh for the field's response in a reduced basis): 2.3 h on 16 vCPUs (AMD EPYC).", "pydefect, finite-size charge corrections, 41 runs: 2 to 4 s each on 4 vCPUs, summing to 98 s.", "Its runs, timed or not, include those on the perfect crystal, and the semilocal search for the defect's structures."]}}